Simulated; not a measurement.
{"formula": "MgBe2As2", "space_group": "P-3m1", "property": "dielectric response", "method": {"name": "r²SCAN perturbation theory, at 0 K", "program": "dft", "known_error": "In our tests against measurements, in r²SCAN, electronic permittivities of main-group and closed-shell compounds were typically 4% too high (65 crystals), and static ones under 20 were 4% off (85, mostly measured at room temperature)."}, "notes": ["In our tests on crystals that have gaps under 1.5 eV and no Pb or Bi, the electronic permittivity was up to 40% off.", "The indices and the reflectance, at normal incidence, hold well below the gap and above the vibrations, and the polarisability is by Clausius and Mossotti's relation. A single permittivity is a mean over directions, and the single index and the reflectance follow from the mean electronic permittivity. The principal indices are listed lowest first, and the birefringence is their spread.", "Tensors have x along a and y in the plane of a and b, and a Born tensor is that of the atom at its site's listed position, with a row for each direction of the field.", "The listed frequencies are harmonic, at Γ and transverse, with each degenerate set given once. Stability away from Γ wasn't calculated."], "caution": "Some of these results are doubtful; see the notes after them.", "structure": {"cell": {"a": 3.779, "c": 6.416}, "sites": [["Mg", "1a", 0, 0, 0], ["Be", "2d", "1/3", "2/3", 0.375], ["As", "2d", "1/3", "2/3", 0.7362]], "relaxed_in": "r²SCAN", "starting_structure": "a calculated one from the Materials Project"}, "values": {"static_permittivity": 17.9, "electronic_permittivity": 9.4, "ionic_permittivity": 8.48, "refractive_index": 3.07, "principal_refractive_indices": [3.06, 3.06, 3.076], "birefringence": 0.017, "reflectance_below_the_gap": 0.258, "electronic_polarisability_Å3_per_formula_unit": 14.0, "static_permittivity_tensor": [[17.2, 0, 0], [0, 17.2, 0], [0, 0, 19.2]], "electronic_permittivity_tensor": [[9.36, 0, 0], [0, 9.36, 0], [0, 0, 9.46]], "born_charges_e": [{"site": "Mg", "mean": 2.73, "tensor": [[2.43, 0, 0], [0, 2.43, 0], [0, 0, 3.33]]}, {"site": "Be", "mean": 1.41, "tensor": [[1.49, 0, 0], [0, 1.49, 0], [0, 0, 1.26]]}, {"site": "As", "mean": -2.78, "tensor": [[-2.71, 0, 0], [0, -2.71, 0], [0, 0, -2.92]]}], "infrared_active_frequencies_cm-1": [176, 235, 433, 486], "permittivity_that_each_adds": [3.81, 3.06, 1.43, 0.19], "other_optical_frequencies_cm-1": [104, 210, 383, 448], "highest_polar_longitudinal_frequency_cm-1": 506}, "ground_state": {"method": "r²SCAN", "program": "dft", "energy_above_hull_meV_per_atom": 0, "magnetic_order": "none"}, "notes_on_the_results": {"notes": ["The k-mesh may be coarse for the vibrations. It wasn't refined further, since a small error in their forces would change the static permittivity by under 4%.", "Of the 8.48 that the ions add to the mean permittivity, 3.81 comes from the vibration at 176 cm⁻¹ (kinetic energy 87% Mg and 11% As), 3.06 from that at 235 cm⁻¹ (80% Mg and 18% As) and 1.43 from that at 433 cm⁻¹ (89% Be and 11% As). The polar vibrations' mean frequency, weighted by what each adds and taken over inverse squares, is 213 cm⁻¹.", "The lowest optical vibration's kinetic energy is 92% As, and the highest one's 88% Be.", "The structure's symmetry forbids piezoelectricity.", "The remaining notes are on the crystal's structure and ground state.", "At its size, the gap in r²SCAN is typically 20 to 40% too narrow, by our tests, and can be under half the real one."]}, "run_times": {"this_property": ["r²SCAN DFPT Γ-point phonons, permittivity and Born charges with their ground state (5 atoms, 240 k-points, 648-point k-mesh for the density and further k-points of its own for the field's response): 16 s on 16 vCPUs (AMD EPYC)."]}}